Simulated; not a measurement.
{"formula": "Ti3Cu2O", "space_group": "P4_132", "property": "relaxed structure and formation energy", "method": {"name": "r²SCAN", "program": "dft", "known_error": "On alloys and other crystals with few anions or none in our tests, it missed measured formation enthalpies by 0.05 eV per atom and volumes by 1.5% on average. Its competing phases and elements may have used any of our builds. Put on one zero, their energies agreed within 0.13 meV per atom in nine of ten, but about one magnetic run in fifty ended in another state."}, "notes": ["A learned potential took the relaxation's first steps, and DFT finished it. No distortion of lower symmetry was looked for, except any that an order of spins or orbitals brings, so the crystal may be unstable against one.", "The hull is built from a list of measured and predicted phases of these elements, in the same method. Most of those were relaxed by a learned potential and then loosely by DFT, which in a few left the potential's cell as it was.", "In our tests the cohesive energies of 22 transition metals missed by 0.4 eV per atom on average, and a compound carries its elements' errors in proportion.", "The states at the Fermi level are averaged over about 0.1 eV.", "The formation energy is relative to ω-Ti (lower in r²SCAN than its usual form), fcc Cu and O₂ molecules.", "Our list of phases has no other structure of this formula, so none was compared.", "r²SCAN binds monovalent Cu in oxides too weakly against divalent Cu and the metal, by about 0.1 eV for each Cu atom in our test against measurement. So it makes Cu₂O unstable against CuO and Cu, though the real one is stable."], "caution": "Some of these results are doubtful; see the notes after them.", "values": {"formation_energy_eV_per_atom": -1.03, "energy_above_hull_meV_per_atom": 38, "cohesive_energy_eV_per_atom": 5.14, "band_gap_eV": 0.0, "states_at_fermi_level_per_eV_per_atom": 0.67, "unenhanced_sommerfeld_coefficient_mJ_per_K2_per_mol_of_atoms": 1.58, "density_g_per_cm3": 6.32, "volume_Å3_per_atom": 12.56, "magnetic_order": "antiferromagnetic", "kind_of_order_is_decided_in_this_method": false, "net_moment_μB_per_formula_unit": 0.0, "dimensions_of_bonding": 3, "is_polar": false, "nearest_neighbours_Å": {"Ti–O": 2.1, "Cu–Cu": 2.48}, "neighbours": {"Ti": "2 O at 2.10 Å (157° apart), 6 Cu (2 at 2.76, 2 at 2.78 and 2 at 2.86 Å) and 6 Ti (2 at 2.78 and 4 at 2.83 Å)", "Cu": "3 Cu at 2.48 Å and 9 Ti (3 at 2.76, 3 at 2.78 and 3 at 2.86 Å)", "O": "6 Ti at 2.10 Å"}, "lowest_mixture_of_other_formulas": [{"formula": "Ti4Cu2O", "space_group": "Fd-3m", "share_of_atoms": 0.7, "formation_energy_eV_per_atom": -0.97, "structure_is_from": "the Materials Project"}, {"formula": "TiCu4", "space_group": "Pnma", "share_of_atoms": 0.167, "formation_energy_eV_per_atom": -0.091, "structure_is_from": "the Materials Project"}, {"formula": "TiO", "space_group": "P-62m", "share_of_atoms": 0.133, "formation_energy_eV_per_atom": -2.804, "structure_is_from": "the Materials Project"}], "energy_above_that_mixture_meV_per_atom": 38}, "structure": {"cell": {"a": 6.704}, "sites": [["Ti", "12d", 0.125, 0.2056, 0.4556], ["Cu", "8c", 0.0709, 0.0709, 0.0709], ["O", "4a", 0.375, 0.375, 0.375]], "relaxed_in": "r²SCAN", "before_relaxation": {"source": "a calculated one from the Alexandria database", "space_group": "P4_132", "cell": {"a": 6.736}, "sites": [["Ti", "12d", 0.125, 0.2069, 0.4569], ["Cu", "8c", 0.07, 0.07, 0.07], ["O", "4a", 0.375, 0.375, 0.375]]}}, "notes_on_the_results": {"notes": ["The relaxed crystal is itself among the listed phases, one from Alexandria.", "The magnetic order is undecided, since the lowest states are too close to rank with confidence. DFT often gives a metal weak moments that the real one lacks, so this one's may not be real.", "In its magnetic order, a distortion shifts atoms by up to 0.01 Å, which is averaged out in the structure that is given."]}, "run_times": {"relaxation_and_ground_state": ["The learned potential PET-MAD, first guess at the structure, which DFT may not use (24 atoms): 10 s on 4 vCPUs (AMD EPYC).", "r²SCAN single point, 10 runs (24 atoms): from 19 s (108 k-points, light settings) to 3.2 min (500 k-points, spin-polarised) on 4 vCPUs, summing to 14 min.", "r²SCAN single point, 3 runs (24 atoms, spin-polarised): from 95 s (108 k-points, light settings) to 2.8 min (500 k-points) on 16 vCPUs, summing to 6.0 min.", "r²SCAN single point, 2 runs (48 atoms, 54 k-points, spin-polarised, light settings): 5 to 8 s each on one H100 GPU.", "r²SCAN relaxation, 5 runs (spin-polarised): from 28 s (24 atoms, 128 k-points, 5 steps) to 16 min (48 atoms, 72 k-points, 12 steps) on 16 vCPUs, summing to 28 min.", "r²SCAN single point, 10 runs (24 atoms, spin-polarised): from 2.1 min (108 k-points, light settings) to 66 min (500 k-points) on 4 vCPUs, summing to 2.7 h.", "r²SCAN single point, 3 runs (24 atoms, 108 k-points, spin-polarised, light settings): 5.2 to 29 min each on 16 vCPUs, summing to 44 min.", "r²SCAN single point, 2 runs (spin-polarised, light settings): 4.9 min (24 atoms, 108 k-points) and 7.5 min (48 atoms, 64 k-points) on 32 vCPUs (AMD EPYC).", "r²SCAN single point, 4 runs (24 atoms, 108 k-points, spin-polarised, light settings): 30 s to 2.3 min each on one H100 GPU, summing to 6.1 min.", "r²SCAN single point, with its SCF unconverged, 4 runs (24 atoms, 108 k-points, spin-polarised, light settings): 8.1 to 33 min each on 4 vCPUs, summing to 89 min.", "r²SCAN single point, with its SCF unconverged, 2 runs (spin-polarised, light settings): 8.7 min (48 atoms, 64 k-points) and 8.8 min (24 atoms, 108 k-points) on 16 vCPUs (AMD EPYC).", "r²SCAN relaxation (48 atoms, 250 k-points, spin-polarised, 2 steps): 2.1 h on 16 vCPUs (AMD EPYC).", "r²SCAN single point with band energies (48 atoms, 250 k-points, bands at 140 k-points, spin-polarised): 7.6 min on 16 vCPUs (AMD EPYC).", "Together these used 85 vCPU-hours and 6.3 min of an H100."]}}